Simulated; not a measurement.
{"formula": "CaZnF4", "space_group": "I4_1/a", "property": "point defect", "of": {"defect": "F vacancy"}, "method": {"name": "HSE06 supercell at one k-point, with the atoms held where r²SCAN left them after a search in PBEsol, and corrected for its size", "program": "VASP 6.6.1, with our DFT code for the band gap and the permittivities, and pydefect 0.10.1 for the correction", "known_error": "Seven anion vacancies' levels were 0.5 eV from measured ones on average."}, "notes": ["Charges from +1 to −1 were calculated, in a supercell of 60 atoms whose images lie 10.0 Å apart. There, at one mean-value k-point, away from Γ, VASP relaxed seven defect structures with PBEsol, and then, with r²SCAN, the best at each charge that the defect held. A relaxation stops, often at its first step in the second functional, once it is predicted to gain under 4 meV more in the first or 8 meV in the second, and that gain is counted. One that runs out of steps may have up to 50 meV left. The size correction (after Kumagai and Oba) uses a static permittivity of 10.9 to 13.0 by axis.", "Only the nearest neighbours are listed, so longer bonds may be left out.", "The remaining notes are on the crystal's structure and ground state.", "The gap of a halide in r²SCAN is typically 25 to 35% too narrow, by our tests."], "caution": "Some of these results are doubtful; see the notes after them.", "structure": {"origin_choice": 2, "cell": {"a": 5.256, "c": 10.988}, "sites": [["Ca", "4a", 0, 0.25, 0.125], ["Zn", "4b", 0, 0.25, 0.625], ["F", "16f", 0.1795, 0.0095, 0.2857]], "relaxed_in": "r²SCAN", "starting_structure": "a measured one from the Crystallography Open Database"}, "values": {"host_band_gap_eV": 7.75, "stable_charges": [1, -1], "transition_levels": [{"charges": "+1/-1", "above_valence_band_eV": 5.97, "below_conduction_band_eV": 1.78}]}, "ground_state": {"method": "r²SCAN", "program": "our DFT code", "energy_above_hull_meV_per_atom": 13, "magnetic_order": "none"}, "notes_on_the_results": {"notes": ["VASP then ran HSE06 on three of the defect's structures and on the perfect cell, with the atoms held. Those are the states that were stable in r²SCAN or might become so, and the hybrid hasn't tested any other charge. The valence-band top is the perfect cell's highest level, moved by r²SCAN's step from its k-point to the true top, and the gap of 7.8 eV is HSE06's by our DFT code.", "As the Fermi level rises through the gap, the defect's charge goes from +1 to −1. (+1/−1) lies 5.97 eV above the valence-band top and 1.78 eV below the conduction-band bottom. It takes more than one electron at once (negative U), and there the charge 0 lies 0.34 eV higher.", "Counting from the valence-band top, the study from r²SCAN's energies, in the same gap, has (+1/−1) at 5.79 eV.", "At a charge of +1, its nearest Zn (at first 1.93 Å away) moves about 0.6 Å outwards, and its nearest Ca (at first 2.32 Å away) moves about 0.15 Å outwards. At a charge of −1, one Zn atom nearby moves 1.3 Å towards the site, and then has 3 F at 1.99 Å and 1 Zn at 2.35 Å.", "HSE06 often makes so wide a gap too narrow, by a few tenths of an eV or, in the widest, by over 2 eV, so levels may lie further from one edge or both than is given, and one just inside the true gap may be missed.", "The remaining notes are on the crystal's structure and ground state.", "Learned potentials relaxed some other structures of this formula and put them higher, and DFT didn't calculate them, so one may still be lower."]}, "run_times": {"this_property": ["Our DFT code, r²SCAN single point (12 atoms, 75 k-points): 7 s on 4 vCPUs (AMD EPYC).", "Our DFT code, HSE06 single point (12 atoms, 32 k-points): 13 s on 16 vCPUs (AMD EPYC).", "Our DFT code, r²SCAN single point with band energies (12 atoms, 128 k-points, bands at 4 k-points): 6 s on 4 vCPUs (AMD EPYC).", "Our DFT code, r²SCAN DFPT Γ-point phonons, permittivity and Born charges with their ground state (12 atoms, 75 k-points, further k-points of its own for the field's response): 14 s on 16 vCPUs (AMD EPYC).", "pydefect, finite-size charge corrections, 8 runs: 2 to 4 s each on 4 vCPUs, summing to 22 s.", "Its runs, timed or not, include those on the perfect crystal, and the semilocal search for the defect's structures."]}}